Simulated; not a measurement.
{"formula": "Hf3TaC4", "space_group": "R-3m", "property": "surface energy and work function", "of": {"face": "(0 1 -1 8)", "termination": "Hf3TaC4, with Hf3TaC4 at 2.30 Å beneath it as cut"}, "method": {"name": "r²SCAN on a slab", "program": "dft", "known_error": "In our r²SCAN tests, work functions were 0.2 eV too low on average and up to 0.7 (37 faces of 16 crystals), and five elements' mean surface energies within 21% of measurement; compounds' are untested."}, "notes": ["The surface stress is rough: in our test on one face of a metal, it went from 0.8 to 1.9 N/m with the mesh and the thickness.", "The cut breaks 23.7 Hf–Hf (3.25 to 3.27 Å), 14.2 Hf–C (2.29 to 2.33 Å), 9.5 Hf–Ta (3.23 Å), 4.7 Ta–C (2.25 Å) and 4.7 Ta–Ta (3.25 Å) bonds per nm², for the two new faces together.", "The slab is bare and stoichiometric. A learned potential (PET-OMat) chose its cut and starting positions, from which r²SCAN relaxed it. A reconstruction may have been missed, and no other thickness was tried.", "The values leave out spin–orbit coupling."], "values": {"surface_energy_J_per_m2": 1.76, "work_function_eV": 3.65, "tensile_surface_stress_averaged_over_directions_N_per_m": 3.2, "outer_atoms_move_out_from_slab_middle_A": {"C": 0.0, "Hf": -0.07, "Ta": -0.22}}, "structure": {"cell": {"a": 3.245, "c": 31.853}, "sites": [["Hf", "3a", 0, 0, 0], ["Hf", "6c", 0, 0, 0.2493], ["Ta", "3b", 0, 0, 0.5], ["C", "6c", 0, 0, 0.1273], ["C", "6c", 0, 0, 0.3758]], "relaxed_in": "r²SCAN", "starting_structure": "a calculated one, made by putting other elements into a structure from the Materials Project or the Crystallography Open Database and relaxing it with the learned potential PET-OMat", "slab": {"atoms": 40, "thickness_A": 11.5, "surface_cell": {"a": 3.25, "b": 13.0, "gamma": 90.0}}}, "ground_state": {"method": "r²SCAN", "program": "dft", "energy_above_hull_meV_per_atom": 10, "magnetic_order": "none"}, "notes_on_the_results": {"notes": ["The remaining notes are on the crystal's structure and ground state.", "The crystal lies 10 meV per atom above another structure of this formula, one from Alexandria in space group Cmmm."]}, "run_times": {"this_property": ["The learned potential PET-OMat, first guess at the structure, which DFT may not use (8 atoms): 8 s on 4 vCPUs (AMD EPYC).", "The learned potential PET-OMat, screening and relaxations of candidate slabs, 3 runs (at most 112 atoms): from 29 s (1 face) to 1.8 min (14 faces) on 16 vCPUs, summing to 2.9 min.", "r²SCAN relaxation in a fixed cell (40 atoms, 36 k-points, cell with vacuum, 5 steps): 4 s on one H100 GPU.", "r²SCAN single point, 2 runs: 1.7 min (40 atoms, 85 k-points, cell with vacuum) and 5.8 min (8 atoms, 2,465 k-points) on 4 vCPUs (Intel Xeon).", "r²SCAN relaxation in a fixed cell (8 atoms, 144 k-points, cell with vacuum, 5 steps): 32 s on 4 vCPUs (Intel Xeon).", "r²SCAN relaxation in a fixed cell, 4 runs (cell with vacuum): from 34 s (16 atoms, 84 k-points, 5 steps) to 4.5 min (64 atoms, 24 k-points, 6 steps) on 16 vCPUs, summing to 6.3 min.", "r²SCAN single point, 2 runs (8 atoms): 26 s (289 k-points, cell with vacuum) and 88 s (2,023 k-points) on 4 vCPUs (Intel Xeon).", "r²SCAN single point, 7 runs: from 41 s (16 atoms, 170 k-points, cell with vacuum) to 3.0 min (64 atoms, 54 k-points, cell with vacuum) on 16 vCPUs (Intel Xeon), summing to 10 min.", "Together these used 5.9 vCPU-hours and 4 s of an H100.", "These runs were for 6 cuts of its faces together."]}}